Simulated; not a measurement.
{"step": "CH3NH2* → CH2NH2* + H*", "face": "PtSi(011)", "about": "Part of a network of reactions for the thermal atomic layer deposition of PtSi on itself. The slab was cut from the crystal at rev-vdW-DF2's lattice (a = 5.657, b = 3.626, c = 5.967 Å), and is 8.2 Å thick, with its lowest 50% of atoms held and Si outermost. In rev-vdW-DF2 it had the lowest surface energy of 37 endings of 9 low-index faces that aren't polar, each in its smallest cell, at chemical potentials midway between those of the film's equilibria with its two neighbouring solids. In rev-vdW-DF2's tests of this slab with Cl, CO and an adatom, a finer k-mesh than the energies' moved an energy of adsorption by up to 0.02 eV (1.4%), and more held layers by 0.11 eV (9.7%), where the percentages are of those energies' mean size.", "method": "Plane-wave PAW DFT in our DFT code. rev-vdW-DF2 made the structures and vibrations, from starts that learned potentials proposed, and r²SCAN+rVV10, optB88-vdW and RPBE are single points on those structures. optB88-vdW is close kin to rev-vdW-DF2, so their agreement shows little, and RPBE has no dispersion, so it binds large fragments too weakly. A star marks what is adsorbed. Each fragment is alone in its cell on a clean face, where a film that grows is crowded and rough. Energies are electronic, with no zero-point energy unless they say so. The slab is Pt48Si48, with its lowest 48 atoms held, in a cell of 1.58 nm² by 25 Å, with a dipole correction. Its k-mesh is 2×2 shifted for structures and 2×2 shifted for energies, which are extrapolated from a Gaussian smearing of 0.2 eV. Each energy had a search for lower electronic states. rev-vdW-DF2's also tested for a magnet, and the other methods have spin only where it found one. Wavenumbers are with the slab held still, so by the reduced mass the stretch of a bond to one of its atoms is too low, by up to about half where that atom is much the lighter. Reactants and products are each at their lowest found, and apart, from runs that aren't among those timed here. Free molecules and solids were relaxed in rev-vdW-DF2 too, in cells and meshes of their own, and each method has one cutoff for them and the slab. Atoms count as bonded within 1.22 times the sum of their covalent radii plus 0.1 Å, and hollows of different stacking aren't told apart.", "search": "The learned potential PET-MAD began 18 scans and 40 guesses with the bonds half made, and refined the lowest, which it also tried at 24 other places. Another learned potential climbed from 32 copies of the lowest tops. DFT tried 2 of the lowest paths, and a lower one may exist. Moves between sites and conformers are taken to be faster than the step. One calculator jumped between all these structures, which is the likely cause of any warning on its trajectory's energy.", "known_errors": ["Against 15 barriers of small molecules on Ru, Rh, Ir and NiAl, derived from measurements (three are those of functionals that match molecular beams, one of them RPBE), the mean absolute error was 0.41 eV (46% of the mean size) in rev-vdW-DF2, 0.50 (55%) in r²SCAN+rVV10, 0.35 (39%) in optB88-vdW and 0.16 (18%) in RPBE. On average rev-vdW-DF2 put the 7 from the gas 0.56 eV (77%) too low, the 5 splittings on the surface 0.29 eV (31%) too low and the 3 recombinations 0.28 eV (22%) too high. In rev-vdW-DF2, 29 differences between them of over 0.2 eV (0.87 on average) were 58% off, and 86% had the right sign. So rev-vdW-DF2 missed our pass mark (0.2 eV and 25%, with differences under 50% off and 85% right in sign). RPBE met it. Trends between faces are barely tested. No measured case had a halogen, a precursor or a large ligand, or was on Mo or a silicide.", "A random 162 steps were searched again on PET-MAD alone, about three times as hard and from another seed. In rev-vdW-DF2 its top was over 0.1 eV lower (about 14% of a typical barrier) in 24, and that much higher in 11. Only 10 of the lower ones were converged saddles that lead to the products, and those were at most 0.5 eV lower.", "As a test of the program alone, VASP made r²SCAN+rVV10 single points on the same structures for 1099 steps of smaller fragments without spin. Its barriers differed from our DFT code's by a mean 0.004 eV (0.6% of their mean size), and by at most 0.03."], "outcome": "The top is a saddle that was converged on DFT's forces, with a negative curvature along its mode. DFT relaxations from its two sides gave the structures before and after it. Those could stop at 0.05 eV/Å, so either may be a shelf and no true minimum.", "top_above_the_reactants_eV": {"rev-vdW-DF2": 1.54, "r²SCAN+rVV10": 1.71, "optB88-vdW": 1.52, "RPBE": 1.54, "range": "0.19 eV, 12% of their mean size (0.19 eV without RPBE)"}, "top_above_the_free_molecule_eV": {"rev-vdW-DF2": 0.04, "r²SCAN+rVV10": -0.05, "optB88-vdW": 0.03, "RPBE": 0.64, "range": "0.69 eV, 363% of their mean size (0.09 eV without RPBE)", "signs": "differ"}, "reaction_energy_eV": {"rev-vdW-DF2": 0.0, "r²SCAN+rVV10": -0.12, "optB88-vdW": 0.03, "RPBE": -0.01, "range": "0.15 eV, of values near zero (0.15 eV without RPBE)", "signs": "too near zero to tell"}, "rates": {"about": "By transition-state theory, at kT/h over the highest in free energy of the top and the two sides, with no tunnelling, diffusion or count of equivalent paths. Where two fragments meet, a constant is per site, and is to be multiplied by both coverages. The adsorbate's atoms vibrate harmonically on a rigid slab, with imaginary modes and those under 50 cm⁻¹ raised to that, which understates the entropy of what is loosely bound.", "°C": [200, 300, 400], "forward": {"rev-vdW-DF2_zero_point_change_to_the_top_eV": -0.19, "rev-vdW-DF2_prefactor_over_the_top_at_300_°C_per_s": "1.1e+13", "log10_rate_constant_per_s": {"rev-vdW-DF2": [-1.4, 1.2, 3.0], "r²SCAN+rVV10": [-3.2, -0.3, 1.8], "optB88-vdW": [-1.2, 1.3, 3.2], "RPBE": [-1.4, 1.2, 3.1], "range": [2.0, 1.6, 1.4], "range_without_RPBE": [2.0, 1.6, 1.4]}}, "backward": {"rev-vdW-DF2_zero_point_change_to_the_top_eV": -0.08, "rev-vdW-DF2_prefactor_over_the_top_at_300_°C_per_s": "1.1e+14", "log10_rate_constant_per_s": {"rev-vdW-DF2": [-1.6, 1.2, 3.2], "r²SCAN+rVV10": [-4.7, -1.4, 1.0], "optB88-vdW": [-1.1, 1.6, 3.5], "RPBE": [-1.7, 1.2, 3.2], "range": [3.6, 3.0, 2.5], "range_without_RPBE": [3.6, 3.0, 2.5]}}, "from_the_gas": {"about": "Of an ideal gas that is trapped at every collision, and then either leaves or takes this step, on 15 sites a nm².", "collisions_per_site_and_s_at_10_Pa": [14000.0, 13000.0, 12000.0], "log10_chance_per_collision": {"rev-vdW-DF2": [-3.2, -3.1, -3.1], "r²SCAN+rVV10": [-2.3, -2.4, -2.4], "optB88-vdW": [-3.1, -3.1, -3.0], "RPBE": [-9.6, -8.4, -7.6], "range": [7.3, 6.0, 5.2], "range_without_RPBE": [0.9, 0.7, 0.7]}}}, "in_rev-vdW-DF2": {"apart": {"CH3NH2*": "N to 1 Si", "CH2NH2*": "C to 1 Si; N to 1 Si", "H*": "H to 1 Si"}, "along_the_path": {"before": {"eV_against_the_top_on_the_structures_mesh": -0.38, "parting_C1–H2_Å": 1.14, "bonded": "no bond to the slab"}, "top": {"eV_against_the_top_on_the_structures_mesh": 0.0, "parting_C1–H2_Å": 2.09, "bonded": "H to 1 Si"}, "after": {"eV_against_the_top_on_the_structures_mesh": 0.0, "parting_C1–H2_Å": 2.49, "bonded": "H to 1 Si"}}, "at_the_top": {"bonds_to_the_slab_Å": {"H2–Si(s)": [1.54]}, "own_bonds_Å": {"C1–H3": 1.09, "C1–H4": 1.09, "C1–N5": 1.3, "N5–H6": 1.03, "N5–H7": 1.03}, "bader_charge_e": -0.04, "bader_charges_e": {"C1": 0.6, "H2": -0.57, "H3": 0.1, "H4": 0.1, "N5": -1.15, "H6": 0.43, "H7": 0.44}, "work_function_eV": {"clean": 5.07, "with_it": 4.27}, "largest_move_of_a_slab_atom_Å": 0.12, "wavenumbers_cm-1": "37i 37 86 120 173 296 537 668 683 847 900 917 1280 1342 1493 1609 1793 3073 3195 3249 3376", "structure_Å": "C1 0.00 0.00 2.75; H2 1.43 -0.74 1.42; H3 0.80 0.56 3.22; H4 -0.19 -1.04 3.02; N5 -0.84 0.62 1.97; H6 -0.68 1.57 1.63; H7 -1.56 0.11 1.44; Si(s) 1.38 -0.69 -0.12"}}, "notes": ["No barrier was sought between the gas and its adsorbed state."], "run_times": ["a search for a fragment's poses with the learned potential PET-MAD (103 atoms): 247 s on 16 vCPUs (Intel Xeon).", "a search for a step's saddles with the learned potential PET-MAD (103 atoms): 4,187 s on 16 vCPUs (Intel Xeon).", "rev-vdW-DF2 search for a saddle and its ends in our DFT code, with the learned potential PET-MAD choosing the steps, 2 runs (103 atoms): 346 to 783 s each on 16 vCPUs (AMD EPYC, Intel Xeon).", "rev-vdW-DF2 relaxation of a slab in our DFT code (96 atoms): 43 s on 16 vCPUs (AMD EPYC).", "rev-vdW-DF2 single point on a slab in our DFT code, with a search for lower electronic states, 3 runs (96 to 103 atoms): 25 to 303 s each on 16 vCPUs (AMD EPYC).", "r²SCAN+rVV10 single point on a slab in our DFT code, with a search for lower electronic states, 2 runs (96 to 103 atoms): 137 to 160 s each on 16 vCPUs (AMD EPYC).", "optB88-vdW single point on a slab in our DFT code, with a search for lower electronic states, 2 runs (96 to 103 atoms): 42 to 162 s each on 16 vCPUs (AMD EPYC, Intel Xeon).", "RPBE single point on a slab in our DFT code, with a search for lower electronic states, 2 runs (96 to 103 atoms): 25 to 52 s each on 16 vCPUs (AMD EPYC).", "searches for saddles and their ends with a learned potential, and not DFT (103 atoms): 32 s on one shared H100.", "rev-vdW-DF2 force constants of an adsorbate by finite differences in our DFT code, 2 runs (103 atoms): 565 to 1,173 s each on 16 vCPUs (AMD EPYC, Intel Xeon)."]}